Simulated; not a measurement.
{"subject": "Segregation of Ti to the coincidence interface of Rh(111) with N-terminated wurtzite AlN(000-1)", "series": ["Guests at the coincidence interface of Rh(111) with N-terminated wurtzite AlN(000-1), in which the guest changes", "Ti at the interfaces of Rh (fcc), in which the other material or the faces that meet changes"], "method": "Plane-wave PAW r²SCAN, at a cutoff of 510 eV, with no spin–orbit coupling, zero-point energy or entropy. The periodic cell has 156 sites and one guest for every 0.75 nm² of the interface, 9.3 Å from its images. Its size is fixed, and its second interface, whose atoms are held, is 15.3 Å away across the Rh. The learned potential PET-MAD proposed forms at the interface from 19 starts. r²SCAN relaxed 4 of those forms, mostly the likeliest to be lowest. The perfect crystal, in a cell of 108 sites, was searched likewise. The starts had the guest both on sites and in holes, and an atom that it replaces goes to the perfect crystal. A guest beside a vacancy wasn't tried, and a large one may lie lower there. Nor was it tried on the sites of the AlN or inside that, where it may lie lower. Relaxations ran to 0.015 eV/Å, looser than the program's default, on 6 k-points with a Gaussian smearing of 0.25 eV. Each energy is a single point on 30 k-points, at a smearing of 0.15 eV, with a search for lower electronic states, extrapolated to no smearing. In those the program solves a few k-points and interpolates to the rest, which isn't its default, and the search's trials take a coarser mesh. The other cells' meshes are about as dense. The other methods are such single points on r²SCAN's lowest structures, scaled to their own volume of Rh: PBEsol (480 eV, lengths × 0.9943) and RPBE (480 eV, lengths × 1.0142). Neighbours are an element's atoms up to 1.25 times as far as its nearest. A segregation energy is a form's energy less that of the guest's lowest form in the perfect crystal, so a negative one means that the interface binds it. Whether the guest would dissolve or precipitate isn't tested.", "known_errors": "In our tests on 6 cases at interfaces, twice the area moved the lowest segregation energy by 0.04 eV on average (8% of the mean size, and at most 0.11 eV), and the change in the work of separation by 0.07 eV on average (8% of the mean size, and at most 0.18 eV). Harder searches on other potentials found a form over 0.05 eV lower, in the bulk or at the interface, in none of 20 random cases, and on the faces in 4 of 20. None of those tests had a compound wire or SiO2. ", "lab_check": "Too few measurements could be compared to pass or fail our segregation energies at interfaces. Against the only one, a loosely measured enthalpy at Al's interface with Al₂O₃, r²SCAN bound the guest too weakly, by 57% of the measured size.", "clean_interface": {"method": "r²SCAN", "surface_cells_of_wire_and_partner": [4, 3], "angle_between_their_shortest_lattice_vectors_deg": 30.0, "wire_strain_percent": 0, "partner_principal_strains_percent": [-0.1, -0.1], "wire_thickness_A": 15.3, "partner_thickness_A": 10.3, "wire_atoms_in_a_full_layer": 12, "wire_atoms_added_at_the_interface": 0, "wires_outer_layers": [{"atoms": 12, "spacing_from_the_partners_first_layer_A": 2.05}], "pairs_across_the_interface": {"Rh-Al": {"shortest_A": 2.76, "within_3.16_A": {"pairs_per_nm2": 12.0, "mean_A": 2.76}}, "Rh-N": {"shortest_A": 2.16, "within_2.56_A": {"pairs_per_nm2": 12.0, "mean_A": 2.16}}}, "work_of_separation_J_m2": 3.17, "work_of_parting_one_layer_within_the_wire_J_m2": 4.23, "found_by": "learned potentials' searches over translations and the number of the wire's atoms, with the lowest forms relaxed in r²SCAN. The orientation and termination were chosen, and the interface was kept sharp."}, "in_the_perfect_crystal": [{"form": "in place of Rh", "r²SCAN": {"site_without_the_guest": {"neighbours": "12 Rh at a mean 2.69 Å", "Voronoi_volume_A3": 13.7}, "guest_to_neighbours_A": {"Rh": [2.67, 2.68, 2.68, 2.68, 2.68, 2.68, 2.68, 2.68, 2.68, 2.68, 2.68, 2.68]}, "guest_Voronoi_volume_A3": 13.5, "largest_move_of_the_host_A": 0.03, "guest_Bader_charge_e": 1.56}}], "at_the_interface": [{"form": "in place of Rh, 0.5 Å from the plane (the roomiest site)", "such_places_per_nm2": 4.0, "r²SCAN": {"site_without_the_guest": {"neighbours": "9 Rh at a mean 2.66 Å, 3 N at a mean 2.79 Å and 3 Al at a mean 3.21 Å", "Voronoi_volume_A3": 13.8}, "guest_off_that_site_A": 0.6, "guest_to_neighbours_A": {"N": [2.26, 2.26, 2.27], "Rh": [2.58, 2.58, 2.58, 2.86, 2.86, 2.86, 3.09, 3.09, 3.09], "Al": [2.81, 2.81, 2.81]}, "guest_Voronoi_volume_A3": 12.9, "largest_move_of_the_host_A": 0.11, "guest_Bader_charge_e": 1.68, "segregation_energy_eV": -0.98}}, {"form": "in place of Rh, 3.2 Å from the plane", "such_places_per_nm2": 11.99, "r²SCAN": {"site_without_the_guest": {"neighbours": "12 Rh at a mean 2.68 Å", "Voronoi_volume_A3": 13.6}, "guest_to_neighbours_A": {"Rh": [2.54, 2.58, 2.64, 2.66, 2.67, 2.67, 2.68, 2.69, 2.72, 2.72, 2.73, 2.73]}, "guest_Voronoi_volume_A3": 13.4, "largest_move_of_the_host_A": 0.06, "guest_Bader_charge_e": 1.56, "segregation_energy_eV": -0.28}}, {"form": "in place of Rh, 3.2 Å from the plane", "such_places_per_nm2": 4.0, "r²SCAN": {"site_without_the_guest": {"neighbours": "12 Rh at a mean 2.69 Å", "Voronoi_volume_A3": 13.7}, "guest_to_neighbours_A": {"Rh": [2.62, 2.62, 2.62, 2.63, 2.63, 2.63, 2.71, 2.71, 2.71, 2.77, 2.77, 2.77]}, "guest_Voronoi_volume_A3": 13.6, "largest_move_of_the_host_A": 0.05, "guest_Bader_charge_e": 1.56, "segregation_energy_eV": -0.27}}, {"form": "in place of Rh, 1.0 Å from the plane (the tightest site)", "such_places_per_nm2": 11.99, "r²SCAN": {"site_without_the_guest": {"neighbours": "1 N at a mean 2.16 Å, 9 Rh at a mean 2.69 Å and 3 Al at a mean 3.21 Å", "Voronoi_volume_A3": 13.4}, "guest_to_neighbours_A": {"N": [2.02], "Rh": [2.48, 2.64, 2.65, 2.65, 2.72, 2.74, 2.75, 2.88, 2.91]}, "guest_Voronoi_volume_A3": 13.3, "largest_move_of_the_host_A": 0.1, "guest_Bader_charge_e": 1.63, "segregation_energy_eV": -0.24}}], "lowest_form": {"segregation_energy_eV": {"r²SCAN": -0.98, "PBEsol": -1.12, "RPBE": -0.88}, "agreement": "The methods agree on the sign. In r²SCAN, PBEsol and RPBE the interface binds the guest. They span 0.24 eV, or 21% of the largest."}, "cohesion": {"method": "The cell is parted between its two materials by 13 Å of vacuum, with a dipole correction, and relaxed. The change in the work of separation is the guest's energy on the faces less that in its lowest form at the interface (Rice and Wang's measure), so a positive one strengthens it and a negative one embrittles it. This is ideal brittle parting, with no plasticity, and it matters only as far as the guest gathers there. r²SCAN relaxed 3 of the potential's forms on the faces. The two materials stay joined at the cell's second interface.", "lab_check": "This sort missed its lab check, of the sign of a guest's effect on adhesion. With the guest in the lowest form that counted on either face, r²SCAN (in some cases r²SCAN+rVV10) had the right sign in 12 of 13 cases where it lowers a measured adhesion, and in 6 of 11 where it raises one (3 of 11 before we found values on oxides' faces unsound, and stopped counting them). With the guest kept on the wire's face those were 9 of 13 and 9 of 11. Most of the measurements are loose, and a bare face can be far more reactive than a real one.", "doubts": ["Some of these results are doubtful; see the notes after them."], "with_the_guest_on_the_face_of_the_wire": {"form": "in place of Rh, 2.1 Å beneath the outermost plane of the face of Rh", "r²SCAN": {"site_without_the_guest": {"neighbours": "12 Rh at a mean 2.68 Å", "Voronoi_volume_A3": 13.5}, "guest_to_neighbours_A": {"Rh": [2.59, 2.59, 2.59, 2.66, 2.66, 2.66, 2.66, 2.66, 2.66, 2.74, 2.74, 2.74]}, "guest_Voronoi_volume_A3": 13.3, "largest_move_of_the_host_A": 0.03, "guest_Bader_charge_e": 1.57, "change_in_work_function_eV": -0.05, "segregation_energy_eV": -0.42}, "change_in_work_of_separation_eV_per_guest": {"r²SCAN": 0.56, "PBEsol": 0.7, "RPBE": 0.48}, "at_this_coverage": {"r²SCAN": {"J_m2": 0.12, "percent_of_the_clean_work": 3.8}}, "agreement": "The methods agree on the sign. In r²SCAN, PBEsol and RPBE it raises the work of this parting, which isn't the easiest. They span 0.22 eV, or 31% of the largest."}, "with_the_guest_on_the_face_of_the_other_material": {"form": "added, 1.0 Å beyond the outermost plane of the face of AlN", "r²SCAN": {"guest_to_neighbours_A": {"N": [1.85, 1.87, 1.87]}, "largest_move_of_the_host_A": 0.35, "guest_Bader_charge_e": 1.89, "change_in_work_function_eV": -1.14, "segregation_energy_eV": -2.77}, "change_in_work_of_separation_eV_per_guest": {"r²SCAN": -1.79, "PBEsol": -2.78, "RPBE": -2.18}, "at_this_coverage": {"r²SCAN": {"J_m2": -0.38, "percent_of_the_clean_work": -12.1}}, "agreement": "The methods agree on the sign. In r²SCAN, PBEsol and RPBE it lowers the work of separation of the interface. They span 0.99 eV, or 36% of the largest."}, "notes_on_the_results": {"doubts": ["In r²SCAN, PBEsol and RPBE, on the faces, the cell without the guest is magnetic, and the guest can change its moments."]}}, "structure": {"about": "The lowest form at the interface, relaxed in r²SCAN, in Å, from the guest outwards. The interface is normal to z.", "cell": [[8.062, 4.655, 0.0], [-8.062, 4.655, 0.0], [0.0, 0.0, 25.619]], "atoms": "Ti 0.00 0.00 0.00; N -0.85 1.49 1.48; N -0.86 -1.49 1.48; N 1.72 0.00 1.48; Rh -1.24 2.19 -0.55; Rh 2.52 -0.02 -0.55; Rh -1.27 -2.17 -0.55; Al -1.83 0.00 2.13; Al 0.92 1.59 2.13; Al 0.92 -1.59 2.13; Rh -2.81 -0.01 -0.52; Rh 1.40 2.44 -0.52; Rh 1.42 -2.43 -0.52; Rh -1.34 0.73 -2.69; Rh 1.31 0.79 -2.69; Rh 0.04 -1.53 -2.69; N -3.56 0.00 1.53; N 1.79 3.09 1.53; N 1.79 -3.09 1.53; Al -1.78 3.08 2.01; Al -1.78 -3.09 2.01; Al 3.57 0.00 2.01; Rh -2.68 -1.55 -2.69; Rh 0.01 3.09 -2.69; Rh 2.68 -1.55 -2.69; N -1.78 0.00 4.00; N 0.90 1.55 4.00; N 0.90 -1.55 4.00; Rh 4.09 2.22 -0.52; Rh 4.09 -2.22 -0.52; Rh -2.65 3.09 -2.70; Rh -1.35 -3.84 -2.70; Rh 4.00 0.75 -2.70; Al -0.90 1.56 4.57; Al -0.90 -1.56 4.57; Al 1.80 0.00 4.57; Rh -4.04 0.81 -2.70; N 4.46 -1.57 1.51; N 4.47 1.57 1.51; Rh -1.34 -0.78 -4.89; Rh 0.00 1.55 -4.89; Rh 1.35 -0.78 -4.89; Al -4.48 1.54 2.06; Al -4.48 -1.54 2.06; N -1.78 3.09 3.93; N -1.78 -3.10 3.93; N 3.58 0.00 3.93; Rh -5.37 0.00 -0.61; Rh 5.37 0.00 -0.61; Rh -2.69 1.55 -4.89; Rh 0.00 -3.11 -4.89; Rh 2.69 1.55 -4.89; Al -3.59 0.00 4.57; Al 1.80 3.11 4.57; Al 1.80 -3.11 4.57; N -4.48 1.54 3.97; N -4.48 -1.55 3.97; Rh -5.34 -1.56 -2.70; Rh -1.35 3.87 -4.89; Rh -2.68 -3.10 -4.89; Rh 4.03 -0.77 -4.89; Rh -4.03 -0.78 -4.90; Al 4.48 -1.55 4.53; Al 4.48 1.55 4.53; N -0.89 1.55 6.46; N -0.89 -1.55 6.46; N 1.80 0.00 6.46; Rh 0.00 0.00 -7.08; Al -1.79 0.00 7.05; Al 0.90 -1.55 7.05; Al 0.90 1.55 7.05; Rh -6.74 0.75 -2.70; N 7.20 -0.01 1.51; N -3.58 0.00 6.46; N 1.80 3.10 6.46; N 1.80 -3.10 6.46; Rh -5.37 1.55 -4.90; Al -7.15 0.00 2.06; Rh -2.68 0.00 -7.09; Rh 1.34 2.33 -7.09; Rh 1.35 -2.32 -7.09; Rh -1.34 2.33 -7.09; Rh -1.34 -2.33 -7.09; Rh 2.69 0.00 -7.09; Al -1.79 3.11 7.05; Al -1.79 -3.11 7.05; Al 3.59 0.00 7.05; Rh 7.94 0.00 -0.52; N 4.49 -1.55 6.44; N 4.49 1.55 6.44; N -7.15 0.00 3.97; Rh -6.72 -0.78 -4.90; Rh -4.02 2.32 -7.08; Rh 0.00 -4.65 -7.08; Rh 4.03 2.32 -7.08; Al 7.17 0.00 4.53; Al -4.47 1.56 7.05; Al -4.47 -1.56 7.05; Rh 5.38 0.00 -7.09; Rh -5.37 0.00 -7.09; N -1.79 0.00 8.95; N 0.90 -1.56 8.95; N 0.91 1.56 8.95; Rh -1.34 0.77 -9.28; Rh 0.01 -1.55 -9.28; Rh 1.34 0.78 -9.28; N 7.17 0.00 6.44; N -1.78 -3.10 8.95; N -1.78 3.10 8.95; N 3.58 0.00 8.95; Al -0.88 -1.53 9.58; Al -0.88 1.53 9.58; Al 1.78 0.00 9.58; Rh -2.69 -1.55 -9.29; Rh 0.00 3.11 -9.29; Rh 2.69 -1.55 -9.29; Al -7.17 0.00 7.05; N -4.47 -1.56 8.95; N -4.47 1.56 8.95; Rh -2.68 3.10 -9.28; Rh -1.34 -3.87 -9.28; Rh 4.03 0.77 -9.28; Rh -4.03 0.78 -9.28; Al -3.60 0.00 9.58; Al 1.81 -3.12 9.58; Al 1.81 3.12 9.58; Al 4.49 -1.53 9.58; Al 4.50 1.53 9.58; Rh -5.36 -1.55 -9.28; N -7.17 0.00 8.95; Rh -6.72 0.77 -9.28; Rh -1.33 -0.79 -11.47; Rh 1.35 -0.76 -11.47; Rh -0.02 1.55 -11.47; Rh -2.68 1.55 -11.46; Rh 0.00 -3.10 -11.46; Rh 2.69 1.55 -11.46; Rh 0.01 0.00 11.92; Al 7.15 0.00 9.58; Rh -4.02 -0.76 -11.47; Rh 1.36 3.86 -11.47; Rh 2.67 -3.11 -11.47; Rh 4.05 -0.79 -11.47; Rh -2.68 0.00 11.97; Rh 1.35 -2.32 11.97; Rh 1.35 2.32 11.97; Rh -1.34 -2.33 11.97; Rh -1.34 2.33 11.97; Rh 2.70 0.00 11.97; Rh 5.36 1.55 -11.47; Rh -4.03 2.32 11.97; Rh -4.03 -2.32 11.97; Rh -5.37 0.00 11.92; Rh 5.38 0.00 11.92; Rh 6.73 -0.76 -11.47; Rh -8.05 0.00 11.97"}, "run_times": ["relaxations with the learned potential PET-MAD, which propose the guest's sites, 3 runs (108 to 156 atoms): 91 to 185 s each on 16 vCPUs (AMD EPYC, Intel Xeon).", "r²SCAN relaxation, 10 runs (108 to 156 atoms): 135 to 950 s each on 8 vCPUs (AMD EPYC, AMD EPYC 9755, Intel Xeon).", "r²SCAN single point, with a search for lower electronic states, in the DFT code, 2 runs (108 to 156 atoms): 35 to 165 s each on one H200.", "r²SCAN single point, with a search for lower electronic states, in the DFT code, 6 runs (108 to 156 atoms): 442 to 2,402 s each on 16 vCPUs (AMD EPYC).", "PBEsol stresses of the perfect crystal, for its lattice, in the DFT code (1 atoms): 6 s on 16 vCPUs (AMD EPYC).", "PBEsol single point, with a search for lower electronic states, in the DFT code, 2 runs (108 to 156 atoms): 244 to 729 s each on 16 vCPUs (AMD EPYC, AMD EPYC 9755).", "PBEsol single point, with a search for lower electronic states, in the DFT code, 4 runs (108 to 157 atoms): 25 to 90 s each on one H100.", "RPBE stresses of the perfect crystal, for its lattice, in the DFT code (1 atoms): 5 s on 16 vCPUs (AMD EPYC).", "RPBE single point, with a search for lower electronic states, in the DFT code, 2 runs (108 to 156 atoms): 301 to 668 s each on 16 vCPUs (AMD EPYC, AMD EPYC 9755).", "RPBE single point, with a search for lower electronic states, in the DFT code, 3 runs (108 to 156 atoms): 24 to 33 s each on one H200.", "PBEsol single point, with a search for lower electronic states, in the DFT code, 2 runs (156 atoms): 25 to 29 s each on one H200.", "r²SCAN relaxation (156 atoms): 34 s on one H200.", "r²SCAN relaxation, 2 runs (156 to 157 atoms): 2,382 to 11,964 s each on 16 vCPUs (Intel Xeon, Intel Xeon 6975P-C).", "r²SCAN relaxation, in which at least one calculation stopped for want of memory: 2,286 s on 16 vCPUs (Intel Xeon).", "r²SCAN relaxation (156 atoms): 826 s on 32 vCPUs (AMD EPYC).", "r²SCAN relaxation, 2 runs (156 to 157 atoms): 71 to 84 s each on one H100.", "r²SCAN single point, with a search for lower electronic states, in the DFT code, 4 runs (156 to 157 atoms): 83 to 182 s each on one H100.", "RPBE single point, with a search for lower electronic states, in the DFT code, 3 runs (156 to 157 atoms): 42 to 116 s each on one H100."]}